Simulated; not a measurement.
{"material": "amorphous Ta₀.₈Si₀.₂O₂.₄ on Ga₂AsSb", "family": "amorphous insulators on silicon, germanium and other cubic channels", "design": {"channel": "Ga2AsSb", "host": "Ta", "guest": "Si", "share": 0.2, "nitrogen": 0}, "what": "one periodic stack of amorphous Ta₀.₈Si₀.₂O₂.₄ and Ga₂AsSb(001), with two interfaces", "formula": "Ga48Ta32As20O108Sb20Si8", "method": "A stack is periodic, with two abrupt interfaces on Ga₂AsSb(001), and has no native oxide, interlayer, hydrogen or fixed charge. Both of the channel's faces end in Ga. The insulator has just enough extra anions to take the electrons of the faces' cut bonds. The channel is an unstrained, ordered cell of eight atoms, and not a random alloy. The insulator was melted and quenched between the faces by the learned potential PET-MAD, with every mass set to 25 u, under restraints that keep the channel whole, its back bonds free of anions, the anions apart and the film unpolarised. Then r²SCAN relaxed it for up to about eight steps at one k-point, with the channel's inner planes held, and lined up the two sides by the potentials at their atoms. The insulator's edges are medians over 6 cells of the glass alone, which PET-MAD quenched and r²SCAN relaxed. They are from PBE0 with 1/ε∞ of exact exchange, in one snapshot of PET-MAD's zero-point and 300 K vibrations. The channel's edges are HSE06's at r²SCAN's lattice, with the valence edge raised as spin–orbit coupling raises r²SCAN's. The code is our DFT code, but for the channel's lattice and spin–orbit shift and the glass's ε∞, which are VASP's.", "check_against_measurements": {"summary": "This method failed its check, against internal photoemission from one group on 12 channels and photoemission from seven groups on silicon. Between channels, a change in the insulator's conduction edge over the channel's valence edge was 0.68 eV off (root mean square), where 0.5 was allowed and predicting no change gives 0.70. A change of insulator was 0.69 eV off for electrons, against 0.64, and 0.87 for holes, against 0.92. Without silica, both were about twice as far off as predicting no change. Against internal photoemission, the conduction edges of insulators other than silica lay 0.5 eV too low on silicon, on average, and 0.5 eV too high on germanium. Barriers for holes were 0.7 eV too high on average, and Al₂O₃'s and HfO₂'s on silicon 0.9 to 2.3 eV too high. Nine of the alloy channels weren't compared, SiGe among them. The channel's gap, which the barrier for electrons subtracts, is unchecked, as are the density, the permittivity and the bonds.", "properties": {}}, "caveats": ["The potential feels no long-range field, and it sets where the ions near the interface end up, and so the interface's dipole. Melting eight pairs again in r²SCAN moved their mean barriers by up to 0.7 eV, and the standard errors leave that out.", "A stack has a gap if r²SCAN gives it over 0.3 eV at its one k-point. The others are averaged in, and the mean is unsound if they are the majority.", "By our own rule, a cell is partly crystallised if its cations' strongest Bragg peak is over half a perfect crystal's. Glassy ones have 0.15 to 0.4 of it, and some lie between.", "The hybrid's gaps of these glasses can miss those of real films by about 2 eV either way. Silica's is 9.9 eV against a measured 8.9 (Afanas'ev and Stesmans, 2000)."], "this_stack": {"electron_barrier_ev": 1.839, "hole_barrier_ev": 3.81, "r2scan_gap_at_one_k_point_ev": 1.268}, "mean_of_all_stacks": {"electron_barrier_ev": 1.626, "hole_barrier_ev": 4.023, "percent_with_a_gap": 100.0}, "partly_crystallised": false, "strongest_bragg_peak_of_the_cations": 0.216, "mean_atom_of_the_channel_faces": {"bonds_to_insulator_anions": 2.188, "bonds_to_insulator_cations": 0.062, "bonds_along_the_face": 0.0, "share_with_under_four_bonds": 0.0}, "largest_force_left_ev_angstrom": 0.145, "quench_ps": 13.8, "structure_from_learned_potential": {"lattice_angstrom": [[11.814, 0.0, 0.0], [0.0, 11.814, 0.0], [0.0, 0.0, 32.682]], "sites_fractional": [["Ga", 0.994, 0.9793, 0.4596], ["Ga", 0.2287, 0.25, 0.438], ["Ga", 0.9974, 0.49, 0.4476], ["Ga", 0.2115, 0.7316, 0.4396], ["Ga", 0.5093, 0.9617, 0.4555], ["Ga", 0.7641, 0.2939, 0.4464], ["Ga", 0.5613, 0.4951, 0.479], ["Ga", 0.7712, 0.7953, 0.4378], ["As", 0.1217, 0.3857, 0.4], ["Sb", 0.3885, 0.1174, 0.4114], ["As", 0.1134, 0.8843, 0.405], ["Sb", 0.3866, 0.6176, 0.4136], ["As", 0.6223, 0.3978, 0.4085], ["Sb", 0.8805, 0.1283, 0.4122], ["As", 0.6234, 0.8856, 0.3983], ["Sb", 0.8741, 0.6276, 0.4041], ["Ga", 0.0065, 0.2471, 0.3613], ["Ga", 0.2448, 0.0038, 0.3627], ["Ga", 0.0099, 0.7507, 0.36], ["Ga", 0.2525, 0.5146, 0.3617], ["Ga", 0.5123, 0.2541, 0.3645], ["Ga", 0.7483, 0.0137, 0.3609], ["Ga", 0.5009, 0.7431, 0.362], ["Ga", 0.7386, 0.5039, 0.3604], ["As", 0.125, 0.125, 0.3163], ["Sb", 0.375, 0.375, 0.3163], ["As", 0.125, 0.625, 0.3163], ["Sb", 0.375, 0.875, 0.3163], ["As", 0.625, 0.125, 0.3163], ["Sb", 0.875, 0.375, 0.3163], ["As", 0.625, 0.625, 0.3163], ["Sb", 0.875, 0.875, 0.3163], ["Ga", 0.0087, 0.0, 0.2711], ["Ga", 0.2413, 0.25, 0.2711], ["Ga", 0.0087, 0.5, 0.2711], ["Ga", 0.2413, 0.75, 0.2711], ["Ga", 0.5087, 0.0, 0.2711], ["Ga", 0.7413, 0.25, 0.2711], ["Ga", 0.5087, 0.5, 0.2711], ["Ga", 0.7413, 0.75, 0.2711], ["As", 0.125, 0.375, 0.2259], ["Sb", 0.375, 0.125, 0.2259], ["As", 0.125, 0.875, 0.2259], ["Sb", 0.375, 0.625, 0.2259], ["As", 0.625, 0.375, 0.2259], ["Sb", 0.875, 0.125, 0.2259], ["As", 0.625, 0.875, 0.2259], ["Sb", 0.875, 0.625, 0.2259], ["Ga", 0.0087, 0.25, 0.1807], ["Ga", 0.2413, 0.0, 0.1807], ["Ga", 0.0087, 0.75, 0.1807], ["Ga", 0.2413, 0.5, 0.1807], ["Ga", 0.5087, 0.25, 0.1807], ["Ga", 0.7413, 0.0, 0.1807], ["Ga", 0.5087, 0.75, 0.1807], ["Ga", 0.7413, 0.5, 0.1807], ["As", 0.125, 0.125, 0.1356], ["Sb", 0.375, 0.375, 0.1356], ["As", 0.125, 0.625, 0.1356], ["Sb", 0.375, 0.875, 0.1356], ["As", 0.625, 0.125, 0.1356], ["Sb", 0.875, 0.375, 0.1356], ["As", 0.625, 0.625, 0.1356], ["Sb", 0.875, 0.875, 0.1356], ["Ga", 0.0054, 0.0068, 0.0901], ["Ga", 0.2399, 0.245, 0.0914], ["Ga", 0.0117, 0.5033, 0.0913], ["Ga", 0.2399, 0.7445, 0.0912], ["Ga", 0.5068, 0.0054, 0.0913], ["Ga", 0.7414, 0.2479, 0.0867], ["Ga", 0.5132, 0.5026, 0.0888], ["Ga", 0.7506, 0.7358, 0.0894], ["As", 0.1234, 0.3724, 0.0495], ["Sb", 0.3732, 0.1283, 0.0447], ["As", 0.1172, 0.8696, 0.0504], ["Sb", 0.3735, 0.6233, 0.0439], ["As", 0.6277, 0.3792, 0.0416], ["Sb", 0.8845, 0.1328, 0.0373], ["As", 0.6267, 0.8728, 0.0516], ["Sb", 0.8789, 0.6046, 0.041], ["Ga", 0.9983, 0.3009, 0.9937], ["Ga", 0.2494, 0.9768, 0.0083], ["Ga", 0.9828, 0.7699, 0.0017], ["Ga", 0.2671, 0.4561, 0.0047], ["Ga", 0.4809, 0.2822, 0.9997], ["Ga", 0.7668, 0.9646, 0.0062], ["Ga", 0.4754, 0.7916, 0.0077], ["Ga", 0.755, 0.4684, 0.9859], ["O", 0.5063, 0.6265, 0.5021], ["O", 0.2581, 0.4887, 0.8204], ["O", 0.0939, 0.6311, 0.4571], ["O", 0.083, 0.112, 0.8774], ["O", 0.949, 0.0256, 0.5956], ["O", 0.3699, 0.3698, 0.9783], ["O", 0.5165, 0.291, 0.8161], ["O", 0.5482, 0.1511, 0.8784], ["O", 0.7141, 0.9994, 0.7249], ["O", 0.8208, 0.2943, 0.7783], ["O", 0.6633, 0.465, 0.7892], ["Ta", 0.2698, 0.6073, 0.7094], ["Ta", 0.4852, 0.7304, 0.7385], ["O", 0.6061, 0.8409, 0.5531], ["O", 0.605, 0.0179, 0.5004], ["Ta", 0.167, 0.8455, 0.7301], ["O", 0.1488, 0.6875, 0.7386], ["Ta", 0.1577, 0.4242, 0.7826], ["O", 0.6971, 0.4008, 0.9369], ["O", 0.2801, 0.5956, 0.6517], ["O", 0.6799, 0.9521, 0.9571], ["O", 0.5591, 0.6187, 0.8362], ["O", 0.0249, 0.7051, 0.5494], ["Ta", 0.7844, 0.8233, 0.8418], ["O", 0.1414, 0.8681, 0.6755], ["Ta", 0.6115, 0.081, 0.927], ["O", 0.6213, 0.8285, 0.8355], ["Ta", 0.7308, 0.9021, 0.5183], ["Ta", 0.9029, 0.1677, 0.686], ["O", 0.7651, 0.1282, 0.9136], ["O", 0.3049, 0.1797, 0.8986], ["O", 0.3597, 0.1718, 0.6347], ["Ta", 0.3818, 0.8525, 0.9225], ["Ta", 0.3692, 0.267, 0.5895], ["O", 0.2492, 0.9591, 0.7585], ["O", 0.1427, 0.9018, 0.5857], ["O", 0.1851, 0.4785, 0.7292], ["O", 0.1013, 0.1199, 0.7811], ["O", 0.4907, 0.204, 0.5566], ["O", 0.9361, 0.7615, 0.8462], ["O", 0.6338, 0.193, 0.7618], ["Ta", 0.051, 0.9467, 0.6334], ["O", 0.1608, 0.5336, 0.9704], ["O", 0.6242, 0.6718, 0.7627], ["O", 0.7475, 0.1963, 0.6923], ["O", 0.8964, 0.083, 0.7448], ["O", 0.1654, 0.3652, 0.8786], ["O", 0.5607, 0.1804, 0.965], ["O", 0.9066, 0.1303, 0.8298], ["O", 0.8528, 0.9047, 0.4717], ["O", 0.014, 0.1807, 0.541], ["Ta", 0.2496, 0.1256, 0.7678], ["O", 0.9142, 0.2167, 0.6308], ["O", 0.4446, 0.8492, 0.486], ["O", 0.3495, 0.1239, 0.8148], ["Ta", 0.1784, 0.6378, 0.9303], ["Ta", 0.8959, 0.7223, 0.585], ["O", 0.6866, 0.7798, 0.4852], ["O", 0.3558, 0.414, 0.5534], ["O", 0.7815, 0.6377, 0.8219], ["Si", 0.3263, 0.4066, 0.5047], ["O", 0.4286, 0.777, 0.8742], ["O", 0.0849, 0.9825, 0.5074], ["Si", 0.6577, 0.1235, 0.7207], ["O", 0.8, 0.8105, 0.6975], ["Ta", 0.1558, 0.148, 0.5187], ["Ta", 0.6724, 0.3114, 0.8018], ["O", 0.9749, 0.7966, 0.6268], ["O", 0.2312, 0.2259, 0.5679], ["O", 0.2008, 0.7637, 0.5001], ["Ta", 0.4224, 0.2172, 0.8545], ["Ta", 0.8416, 0.4546, 0.5265], ["O", 0.4841, 0.9752, 0.9172], ["O", 0.3791, 0.3981, 0.6245], ["O", 0.0026, 0.5058, 0.5091], ["O", 0.2287, 0.8961, 0.9071], ["O", 0.2451, 0.293, 0.7742], ["Ta", 0.217, 0.8947, 0.537], ["Ta", 0.6779, 0.7855, 0.6622], ["O", 0.0815, 0.7825, 0.9523], ["Ta", 0.953, 0.205, 0.7811], ["O", 0.4447, 0.6383, 0.5808], ["O", 0.7307, 0.3068, 0.856], ["Si", 0.2754, 0.4459, 0.8673], ["O", 0.5727, 0.6908, 0.6842], ["O", 0.7133, 0.188, 0.584], ["Ta", 0.8809, 0.1613, 0.5763], ["Ta", 0.9502, 0.6016, 0.8478], ["O", 0.7885, 0.0599, 0.5344], ["Si", 0.2883, 0.0876, 0.6648], ["O", 0.9895, 0.2578, 0.7187], ["O", 0.2777, 0.5551, 0.8957], ["O", 0.8112, 0.9621, 0.8648], ["O", 0.5376, 0.7722, 0.9539], ["Ta", 0.8579, 0.923, 0.7361], ["O", 0.3718, 0.9773, 0.6679], ["Ta", 0.3353, 0.5424, 0.5991], ["O", 0.206, 0.5807, 0.569], ["O", 0.4096, 0.5783, 0.7331], ["O", 0.4433, 0.3944, 0.4807], ["Ta", 0.7025, 0.7684, 0.9514], ["O", 0.692, 0.4798, 0.5108], ["O", 0.3086, 0.7171, 0.9457], ["O", 0.9421, 0.0089, 0.6754], ["O", 0.7502, 0.719, 0.6184], ["Ta", 0.8154, 0.3528, 0.904], ["O", 0.5902, 0.9158, 0.6492], ["O", 0.3492, 0.8252, 0.5573], ["O", 0.84, 0.8327, 0.9829], ["O", 0.371, 0.8952, 0.9842], ["O", 0.6813, 0.2508, 0.495], ["O", 0.9386, 0.2432, 0.9039], ["O", 0.2525, 0.2897, 0.4947], ["O", 0.8716, 0.3931, 0.4693], ["O", 0.1468, 0.0064, 0.9674], ["Ta", 0.6368, 0.1558, 0.535], ["Si", 0.5091, 0.7483, 0.8356], ["Ta", 0.4825, 0.7583, 0.532], ["O", 0.7204, 0.6227, 0.9698], ["O", 0.0158, 0.8814, 0.7445], ["O", 0.5145, 0.8834, 0.7221], ["O", 0.0379, 0.3309, 0.7994], ["O", 0.5407, 0.0978, 0.6958], ["O", 0.875, 0.4814, 0.879], ["O", 0.2456, 0.5123, 0.495], ["O", 0.9886, 0.9579, 0.9145], ["O", 0.0363, 0.5473, 0.8061], ["Si", 0.5016, 0.9702, 0.6838], ["O", 0.2804, 0.0394, 0.5269], ["Si", 0.66, 0.5973, 0.8025], ["O", 0.8548, 0.5704, 0.5677], ["O", 0.3274, 0.7655, 0.7144], ["Ta", 0.1554, 0.224, 0.9063], ["O", 0.8098, 0.8663, 0.7854], ["O", 0.8601, 0.3256, 0.5555], ["Ta", 0.9135, 0.0834, 0.8853], ["O", 0.386, 0.3691, 0.8712], ["O", 0.4385, 0.765, 0.7931], ["O", 0.0587, 0.6178, 0.8901], ["O", 0.7467, 0.7571, 0.8989], ["Si", 0.109, 0.9151, 0.9335], ["O", 0.1232, 0.1525, 0.4623], ["O", 0.1656, 0.0642, 0.6438], ["O", 0.2737, 0.143, 0.7099], ["O", 0.1131, 0.2497, 0.9601], ["O", 0.8893, 0.3843, 0.9662], ["Ta", 0.126, 0.6138, 0.5167], ["O", 0.8367, 0.8402, 0.5549]]}, "structure_after_r2scan": {"lattice_angstrom": [[11.814, 0.0, 0.0], [0.0, 11.814, 0.0], [0.0, 0.0, 32.682]], "sites_fractional": [["Ga", 0.9988, 0.975, 0.4595], ["Ga", 0.2294, 0.2428, 0.4378], ["Ga", 0.001, 0.4855, 0.4474], ["Ga", 0.2144, 0.7264, 0.4393], ["Ga", 0.5102, 0.9555, 0.4561], ["Ga", 0.7678, 0.2879, 0.4463], ["Ga", 0.5669, 0.4864, 0.4788], ["Ga", 0.7728, 0.7918, 0.4367], ["As", 0.1251, 0.381, 0.4], ["Sb", 0.3904, 0.1137, 0.412], ["As", 0.1168, 0.8803, 0.4054], ["Sb", 0.3884, 0.613, 0.4141], ["As", 0.6267, 0.3934, 0.4086], ["Sb", 0.8821, 0.1238, 0.4127], ["As", 0.6239, 0.8819, 0.3983], ["Sb", 0.8768, 0.6245, 0.4046], ["Ga", 0.0061, 0.2453, 0.3613], ["Ga", 0.2456, 0.0029, 0.3626], ["Ga", 0.0103, 0.7497, 0.3599], ["Ga", 0.253, 0.5138, 0.3616], ["Ga", 0.5126, 0.252, 0.3645], ["Ga", 0.7475, 0.0127, 0.3608], ["Ga", 0.4991, 0.7403, 0.3619], ["Ga", 0.7396, 0.5042, 0.3604], ["As", 0.125, 0.125, 0.3163], ["Sb", 0.375, 0.375, 0.3163], ["As", 0.125, 0.625, 0.3163], ["Sb", 0.375, 0.875, 0.3163], ["As", 0.625, 0.125, 0.3163], ["Sb", 0.875, 0.375, 0.3163], ["As", 0.625, 0.625, 0.3163], ["Sb", 0.875, 0.875, 0.3163], ["Ga", 0.0087, 0.0, 0.2711], ["Ga", 0.2413, 0.25, 0.2711], ["Ga", 0.0087, 0.5, 0.2711], ["Ga", 0.2413, 0.75, 0.2711], ["Ga", 0.5087, 0.0, 0.2711], ["Ga", 0.7413, 0.25, 0.2711], ["Ga", 0.5087, 0.5, 0.2711], ["Ga", 0.7413, 0.75, 0.2711], ["As", 0.125, 0.375, 0.2259], ["Sb", 0.375, 0.125, 0.2259], ["As", 0.125, 0.875, 0.2259], ["Sb", 0.375, 0.625, 0.2259], ["As", 0.625, 0.375, 0.2259], ["Sb", 0.875, 0.125, 0.2259], ["As", 0.625, 0.875, 0.2259], ["Sb", 0.875, 0.625, 0.2259], ["Ga", 0.0087, 0.25, 0.1807], ["Ga", 0.2413, 0.0, 0.1807], ["Ga", 0.0087, 0.75, 0.1807], ["Ga", 0.2413, 0.5, 0.1807], ["Ga", 0.5087, 0.25, 0.1807], ["Ga", 0.7413, 0.0, 0.1807], ["Ga", 0.5087, 0.75, 0.1807], ["Ga", 0.7413, 0.5, 0.1807], ["As", 0.125, 0.125, 0.1356], ["Sb", 0.375, 0.375, 0.1356], ["As", 0.125, 0.625, 0.1356], ["Sb", 0.375, 0.875, 0.1356], ["As", 0.625, 0.125, 0.1356], ["Sb", 0.875, 0.375, 0.1356], ["As", 0.625, 0.625, 0.1356], ["Sb", 0.875, 0.875, 0.1356], ["Ga", 0.0072, 0.0048, 0.0904], ["Ga", 0.2419, 0.2429, 0.0917], ["Ga", 0.0142, 0.5003, 0.0912], ["Ga", 0.2426, 0.7411, 0.0917], ["Ga", 0.5076, 0.0049, 0.0916], ["Ga", 0.7436, 0.2454, 0.0869], ["Ga", 0.5145, 0.501, 0.0892], ["Ga", 0.7515, 0.734, 0.0893], ["As", 0.1252, 0.3685, 0.0492], ["Sb", 0.3734, 0.1248, 0.0445], ["As", 0.1177, 0.8646, 0.0512], ["Sb", 0.3753, 0.6209, 0.0438], ["As", 0.6288, 0.3756, 0.0423], ["Sb", 0.887, 0.1289, 0.037], ["As", 0.6277, 0.8719, 0.051], ["Sb", 0.8808, 0.6001, 0.0401], ["Ga", 0.0022, 0.2915, 0.9933], ["Ga", 0.2491, 0.9725, 0.0096], ["Ga", 0.9845, 0.7669, 0.002], ["Ga", 0.2705, 0.4534, 0.0055], ["Ga", 0.4812, 0.2788, 0.0013], ["Ga", 0.7675, 0.9632, 0.0054], ["Ga", 0.4763, 0.7895, 0.0081], ["Ga", 0.7568, 0.4617, 0.9866], ["O", 0.5112, 0.6164, 0.5036], ["O", 0.262, 0.4891, 0.8185], ["O", 0.0981, 0.6249, 0.457], ["O", 0.0841, 0.1038, 0.8741], ["O", 0.9514, 0.0137, 0.5962], ["O", 0.3738, 0.3685, 0.979], ["O", 0.5117, 0.2814, 0.8131], ["O", 0.5436, 0.1514, 0.8793], ["O", 0.7142, 0.9792, 0.7247], ["O", 0.8179, 0.2856, 0.7769], ["O", 0.6627, 0.4535, 0.7921], ["Ta", 0.271, 0.593, 0.7096], ["Ta", 0.4883, 0.7137, 0.7397], ["O", 0.6114, 0.8316, 0.5531], ["O", 0.6089, 0.0095, 0.5004], ["Ta", 0.1688, 0.8313, 0.7305], ["O", 0.1485, 0.6726, 0.7381], ["Ta", 0.1584, 0.4149, 0.7838], ["O", 0.6969, 0.3949, 0.9376], ["O", 0.2819, 0.581, 0.6522], ["O", 0.6863, 0.9538, 0.955], ["O", 0.5601, 0.6108, 0.8388], ["O", 0.0302, 0.6961, 0.5501], ["Ta", 0.7879, 0.8162, 0.8445], ["O", 0.1439, 0.8549, 0.676], ["Ta", 0.6126, 0.0816, 0.927], ["O", 0.6251, 0.8196, 0.8358], ["Ta", 0.7362, 0.8922, 0.5178], ["Ta", 0.9003, 0.1518, 0.6856], ["O", 0.7695, 0.1431, 0.9133], ["O", 0.2961, 0.1814, 0.8953], ["O", 0.3607, 0.1615, 0.6355], ["Ta", 0.3842, 0.8507, 0.9235], ["Ta", 0.3732, 0.2567, 0.59], ["O", 0.2473, 0.948, 0.7588], ["O", 0.1485, 0.8944, 0.5864], ["O", 0.1875, 0.463, 0.7301], ["O", 0.0994, 0.1113, 0.7807], ["O", 0.4956, 0.1964, 0.5574], ["O", 0.9351, 0.7493, 0.8497], ["O", 0.6392, 0.167, 0.7656], ["Ta", 0.0543, 0.9347, 0.6332], ["O", 0.1629, 0.5315, 0.9718], ["O", 0.6265, 0.6579, 0.7648], ["O", 0.7451, 0.179, 0.6936], ["O", 0.8936, 0.0696, 0.7449], ["O", 0.1633, 0.3642, 0.8737], ["O", 0.5653, 0.1759, 0.9665], ["O", 0.9049, 0.1233, 0.829], ["O", 0.8561, 0.8982, 0.4717], ["O", 0.0195, 0.1693, 0.542], ["Ta", 0.2491, 0.1137, 0.7686], ["O", 0.9132, 0.2043, 0.6309], ["O", 0.4472, 0.8416, 0.4868], ["O", 0.3504, 0.1091, 0.815], ["Ta", 0.1784, 0.6328, 0.931], ["Ta", 0.8997, 0.7103, 0.5851], ["O", 0.6903, 0.772, 0.4842], ["O", 0.357, 0.4039, 0.5537], ["O", 0.7817, 0.6264, 0.8245], ["Si", 0.3296, 0.3972, 0.5047], ["O", 0.4318, 0.776, 0.8748], ["O", 0.09, 0.9721, 0.5077], ["Si", 0.6587, 0.1045, 0.7229], ["O", 0.8047, 0.7936, 0.6995], ["Ta", 0.1611, 0.1387, 0.5188], ["Ta", 0.6705, 0.2978, 0.8024], ["O", 0.9789, 0.7861, 0.627], ["O", 0.2354, 0.2152, 0.5681], ["O", 0.2066, 0.7542, 0.5002], ["Ta", 0.4182, 0.2121, 0.8532], ["Ta", 0.8469, 0.444, 0.5264], ["O", 0.485, 0.976, 0.9188], ["O", 0.3842, 0.3877, 0.6247], ["O", 0.006, 0.4994, 0.5089], ["O", 0.2313, 0.896, 0.9083], ["O", 0.2451, 0.282, 0.7788], ["Ta", 0.2221, 0.8847, 0.5372], ["Ta", 0.6824, 0.7734, 0.6636], ["O", 0.0832, 0.7797, 0.9525], ["Ta", 0.95, 0.1963, 0.7794], ["O", 0.4496, 0.6284, 0.5822], ["O", 0.7268, 0.2936, 0.8557], ["Si", 0.2763, 0.4444, 0.8655], ["O", 0.5798, 0.6773, 0.6863], ["O", 0.7181, 0.1767, 0.5835], ["Ta", 0.8844, 0.1502, 0.576], ["Ta", 0.9463, 0.5865, 0.8508], ["O", 0.7927, 0.0489, 0.5347], ["Si", 0.2904, 0.0781, 0.6659], ["O", 0.987, 0.2433, 0.7178], ["O", 0.2759, 0.5508, 0.8953], ["O", 0.8117, 0.9572, 0.8671], ["O", 0.5383, 0.7726, 0.9544], ["Ta", 0.8605, 0.9083, 0.7373], ["O", 0.3722, 0.9661, 0.6688], ["Ta", 0.3397, 0.5319, 0.5989], ["O", 0.2114, 0.5729, 0.5686], ["O", 0.4121, 0.5642, 0.7331], ["O", 0.448, 0.3859, 0.4815], ["Ta", 0.7033, 0.7634, 0.9526], ["O", 0.6979, 0.4712, 0.5107], ["O", 0.3094, 0.7138, 0.9452], ["O", 0.943, 0.9944, 0.6758], ["O", 0.7554, 0.7098, 0.6195], ["Ta", 0.8104, 0.3327, 0.906], ["O", 0.5915, 0.9026, 0.6508], ["O", 0.3536, 0.8152, 0.5582], ["O", 0.839, 0.8273, 0.9841], ["O", 0.3706, 0.8919, 0.9848], ["O", 0.6861, 0.2418, 0.4949], ["O", 0.9524, 0.2384, 0.9031], ["O", 0.2562, 0.2804, 0.4948], ["O", 0.8768, 0.3852, 0.4692], ["O", 0.1439, 0.0017, 0.9696], ["Ta", 0.6398, 0.1467, 0.5345], ["Si", 0.5121, 0.7409, 0.8368], ["Ta", 0.4873, 0.75, 0.5323], ["O", 0.7172, 0.6179, 0.9702], ["O", 0.0181, 0.8679, 0.7452], ["O", 0.5128, 0.8675, 0.723], ["O", 0.0342, 0.3224, 0.7972], ["O", 0.54, 0.082, 0.6987], ["O", 0.8727, 0.4611, 0.8793], ["O", 0.2481, 0.5021, 0.4945], ["O", 0.9918, 0.9558, 0.9151], ["O", 0.0363, 0.5354, 0.8098], ["Si", 0.5017, 0.9555, 0.685], ["O", 0.2848, 0.0292, 0.527], ["Si", 0.6608, 0.5854, 0.8054], ["O", 0.8612, 0.5585, 0.5682], ["O", 0.3286, 0.7502, 0.7159], ["Ta", 0.1454, 0.2255, 0.9032], ["O", 0.8167, 0.8571, 0.7877], ["O", 0.866, 0.3142, 0.5553], ["Ta", 0.9191, 0.0794, 0.8844], ["O", 0.3862, 0.3663, 0.869], ["O", 0.4413, 0.7523, 0.794], ["O", 0.0524, 0.6059, 0.8939], ["O", 0.7482, 0.7498, 0.9002], ["Si", 0.1115, 0.9122, 0.9345], ["O", 0.1248, 0.1447, 0.4625], ["O", 0.1661, 0.0537, 0.6463], ["O", 0.2772, 0.1346, 0.7112], ["O", 0.1189, 0.2509, 0.9584], ["O", 0.8859, 0.3672, 0.966], ["Ta", 0.1309, 0.6057, 0.5166], ["O", 0.8408, 0.8262, 0.5542]]}, "definitions": "The barrier for holes is the channel's valence edge less the insulator's, and that for electrons is the insulator's conduction edge less the channel's. By our own rule, the glass's valence edge passes over one filled level for every 20 anions, which in oxides usually puts it 0.2 to 0.7 eV under the highest, and with nitrogen can put it further. Its conduction edge passes over up to as many empty levels that are spread over fewer than ten atoms.", "run_times": ["r²SCAN and HSE06 on the channel's crystal in our DFT code (8 atoms): 91 s on 16 vCPUs (AMD EPYC).", "melt, quench and vibrations of the glass with PET-MAD, 6 runs (102 atoms): 1,055 to 2,287 s each on 4 vCPUs (AMD EPYC, Intel Xeon).", "r²SCAN relaxation of the glass in our DFT code, 6 runs (102 atoms): 179 to 364 s each on 16 vCPUs (AMD EPYC, Intel Xeon).", "levels of the glass in our DFT code, once with HSE06 and twice with dielectric-dependent PBE0, 6 runs (102 atoms): 189 to 661 s each on 16 vCPUs (AMD EPYC, Intel Xeon).", "melt and quench of the insulator on the channel with PET-MAD, 10 runs (236 atoms): 556 to 1,255 s each on 16 vCPUs (AMD EPYC, Intel Xeon).", "r²SCAN relaxation of the stack in our DFT code, 10 runs (236 atoms): 206 to 521 s each on 16 vCPUs (AMD EPYC, Intel Xeon)."]}